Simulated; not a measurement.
{"title": "Selective deposition: a molecule's loss from a full layer of BuPO₃H₂ [butylphosphonic acid] on Si(100)-(2×1), with one H on each dimer atom, by H₂O [water]", "notation": "A star marks what is bound to the surface. Where an atom or a bond is called the face's, it may be the layer's.", "scope": "Only a few sorts of loss were searched, and “the by-product” is whatever leaves the layer. No other isomer of what leaves was searched.", "series": [{"series": "Selective deposition: a molecule's loss from a layer of BuPO₃H₂ [butylphosphonic acid] on each surface, by H₂O [water]", "what_changes": "the surface"}, {"series": "Selective deposition: a molecule's loss from a layer of each inhibitor on Si(100)-(2×1), with one H on each dimer atom, by H₂O [water]", "what_changes": "the inhibitor"}, {"series": "Selective deposition: a molecule's loss from a layer of BuPO₃H₂ [butylphosphonic acid] on Si(100)-(2×1), with one H on each dimer atom, by each co-reactant", "what_changes": "the co-reactant"}], "method": {"slab": "The slab was cut from the bulk crystal, with 7 atomic layers and an H-capped back. The lowest 2 layers and their H are held. It carries a layer of PC₄H₁₀O₃ from BuPO₃H₂, held by O–Si bonds, in place of some of the face's H (BuPO₃H₂ + H* → PC₄H₁₀O₃* + H₂), with 6 in the cell, or 5.1 per nm². Learned potentials proposed that packing, and it's full by our own criterion. For each sort of loss up to three molecules were tried, from the half that the potential finds better held (or the nearest pairs, for a disulfide), and the easiest is given. A weaker one may go sooner, and the last ones later. For this record DFT relaxed all but the 32 held atoms of the slab's 182 (Si₅₆P₆C₂₄H₇₈O₁₈), in a periodic cell of 10.87 by 10.87 Å at 90° (1.18 nm²) that is 32.5 Å high.", "dft": "Plane-wave PAW DFT, with a cutoff of 540 eV (around which the plane waves fade out), a 2×2 mesh of k-points shifted from Γ by 0.5 and 0.5 of a step, Gaussian smearing of 0.01 eV and a dipole correction. Each gas is one molecule in a box, at the same cutoff. Structures were converged on r²SCAN+rVV10's own forces, to 0.03 eV/Å unless a doubt says otherwise, by our optimiser, in which a learned potential only chooses the next point. Each energy is then a single point with a search for lower electronic states, magnetic ones included. The values in HSE06-D3(BJ), optB88-vdW, rev-vdW-DF2 and ωB97M-V are such single points on r²SCAN+rVV10's structures, and not those methods' own minima or saddles.", "search_for_poses": "The bound state is the lowest unreacted one that the searches for reactions met, so only places near the reacting sites were tried.", "search_for_reactions": "The sorts of reaction were chosen by rule, from the molecule's groups and the face's sites. Each was searched with the potential PET-MAD (PET-MAD-S 1.6, learned from r²SCAN without spin), with D3(BJ) added, from many docked starts at a few sites of each kind, by climbing from half-made bonds and by driving them. DFT followed the likeliest paths of the likeliest sorts, going by their tops and by how firmly their products are held. A product is its own path's, and a lower one may lie at another site. A saddle has a negative curvature in DFT, and was followed down on both sides. No barrier was searched for between the gas, the bound state and a path's own start. A lower path, or another reaction altogether, may exist.", "warnings": "The optimiser's points go through the program's interface for dynamics, which can warn of a trajectory's energy whenever the search jumps to an unrelated structure. A real change of electronic state at a given structure shows against its single point, and is then listed as a doubt.", "states": "All of these are r²SCAN+rVV10's, unless a key names another method. An atom's number is its place in the cell, and a bonded neighbour is any atom within about 1.3 times the sum of the covalent radii, which at a saddle can be a mere contact. Energies count from the surface before the step, with any arriving gas far away. An imaginary wavenumber is from DFT's curvature along a direction that the optimiser's model gave, so its size is a lower limit. Bader's charges are left out where their basins were doubtful, and on a slab with covalent bonds between like atoms, where their signs can mislead. Löwdin's are on another scale, and are too positive by the electrons that their orbitals miss, as their mean shows. A slab's gap and edges are those of the whole thin slab at its k-points, surface states and underside included, so they aren't the material's own. Those points omit Γ, so they can overstate even the slab's gap, and serve only to compare states. Where a molecule has no bound empty level, its LUMO is a state of its box. The dipole is the whole cell's, and is positive where its positive end is on top. Lists of vibrations hold the other atoms still, and so can give a smaller imaginary one. Positions are those of the molecule and the atoms that hold it, with the vacuum along +z."}, "known_errors": ["This method's transition states missed our check against measurements: r²SCAN+rVV10 put 18 of 19, mostly of small molecules on silicon and metals, lower against the gas than experiments do, and was off by 0.38 eV on average (76% of their mean size, or 3.7 decades in a rate at 250 °C), and rev-vdW-DF2 by 0.30 eV (59%). A second check judged r²SCAN+rVV10's mean errors by pass marks that we fixed beforehand. Its measurements are mostly of small molecules, and its desorptions mostly of weakly bound ones, near 200 K. The 55 free-energy barriers to desorption from metals were 22% off, mostly too high, which passes, but is no better than guessing one value for all (rev-vdW-DF2 was 30% off, mostly too low, and misses). Without Au and Ag r²SCAN+rVV10's error is 32%, which would miss. The 31 on bare oxides and graphite were 18% off, which passes (rev-vdW-DF2 was 29% off, and misses). The 20 prefactors of desorption were 1.5 decades off, mostly too high, which only just passes, but is no better than guessing one value for all. The 16 free-energy barriers to a first reaction on metals were 26% off, mostly too low, which misses (rev-vdW-DF2 was 26% off, mostly too low, and misses). The 14 free-energy barriers to a layer's decomposition on metals were 51% off, mostly too high, which misses, and is no better than guessing one value for all (rev-vdW-DF2 was 50% off, and misses). The worst was four times too high, in a perfect layer that left its fragments no free site, and 3 more layers gave no value. The 10 chances that a precursor reacts at a collision were 4.2 decades off, too high in 8, which misses, and is no better than guessing one value for all (rev-vdW-DF2 was 4.0 decades off, too high in 8, and misses). About half of those references are our estimates from the dose that saturates a face, whereas the calculation is for its best site. The 12 chances that H₂ or CH₄ reacts at a collision with a metal were 1.6 decades off, too high in 12, which passes (rev-vdW-DF2 was 1.0 decades off, too high in 10, and passes). The 43 full layers' densities were 27% off, which misses. On metals the outcome was right for 42 of 43 molecules that react on heating, and 18 of 27 that leave whole, which misses. Another 5 of its slowest cases hadn't ended. No rate was checked for a precursor of Mo, Ru or Hf, on a native oxide, or for any precursor on a layer.", "Outside the rates, energies are electronic ones, extrapolated to no smearing, with no zero-point, thermal or entropy terms and no spin–orbit coupling. They hold for this slab and coverage, and the slab's size wasn't varied for this case.", "The layer is one small, perfect patch, and its neighbours' rearranging adds noise to every energy. A molecule beside a gap, a step or an earlier loss may go much sooner. One that has made further bonds to the face or to its neighbours, which this layer leaves out, may go much later.", "These are calculated steps on ideal slabs, and no forecast of whether or where a film grows, even where the methods agree. A rule that we built on such steps called 22 of 50 published cases of selective deposition rightly (44%), where always saying “no selectivity” gets 25.", "Our H-terminated Si(100) is taken to keep all its H, but a dimer's loss of H₂ costs only 2.2 eV on average in r²SCAN+rVV10. So a hot face has some bare dimers, whose reactions are left out, and can outweigh those that are given."], "doubts": ["This is the flat monohydride, whereas a wafer that was last cleaned in HF is rougher and richer in H."], "binding": {"value": {"quantity": "adsorption energy, which is negative where it binds. With its sign turned it's the barrier to desorption, if none lies in the way of adsorption", "eV": {"r²SCAN+rVV10": -0.43, "HSE06-D3(BJ)": -0.33, "optB88-vdW": -0.42, "rev-vdW-DF2": -0.36, "ωB97M-V": -0.44}, "agreement": "The slab's 5 methods with dispersion agree on the sign, and span 0.11 eV, or 26% of r²SCAN+rVV10's value."}, "held_by": "2 hydrogen bonds between its H and the face's O", "shortest_distances_Å": {"its H to the face's O": 1.83}, "states": {"the surface alone": {"bonded_neighbours_Å": {"O100": "H110 1.04, P97 1.55", "O116": "P115 1.58, Si50 1.69"}, "loewdin_charges_e": {"O100": -0.72, "O116": -0.76, "mean of all atoms": 0.04}, "gap_eV": {"r²SCAN+rVV10": 1.56, "HSE06-D3(BJ)": 2.01}, "band_edges_from_the_vacuum_eV": {"r²SCAN+rVV10": {"highest_filled": -4.55, "lowest_empty": -2.99}, "HSE06-D3(BJ)": {"highest_filled": -4.85, "lowest_empty": -2.84}}, "dipole_e_Å": 0.46}, "the free molecule": {"bonded_neighbours_Å": {"O183": "H184 0.96, H185 0.96", "H184": "O183 0.96", "H185": "O183 0.96"}, "loewdin_charges_e": {"O183": -0.73, "H184": 0.43, "H185": 0.43, "mean of all atoms": 0.04}, "homo_lumo_gap_eV": {"r²SCAN+rVV10": 7.22, "HSE06-D3(BJ)": 7.97}}, "the bound molecule": {"bonded_neighbours_Å": {"O100": "H110 1.08, P97 1.55", "O116": "P115 1.59, Si50 1.71", "O183": "H185 0.97, H184 0.97", "H184": "O183 0.97", "H185": "O183 0.97"}, "loewdin_charges_e": {"O100": -0.73, "O116": -0.76, "O183": -0.7, "H184": 0.39, "H185": 0.39, "mean of all atoms": 0.04}, "gap_eV": {"r²SCAN+rVV10": 1.56, "HSE06-D3(BJ)": 2.01}, "dipole_e_Å": 0.6}}, "vibrations": {"method": "r²SCAN+rVV10, harmonic, with imaginary wavenumbers written as negative", "moving_atoms": "H3O3", "zero_point_energy_less_the_reactants_eV": 0.08, "wavenumbers_per_cm": [3690, 3587, 1874, 1649, 1314, 1095, 829, 828, 591, 564, 537, 423, 400, 313, 302, 196, 170, 154]}, "positions_Å": "Si50 5.94 7.69 14.87; P97 8.23 11.04 17.96; O100 7.09 12.09 17.88; H110 7.54 13.00 17.50; P115 4.79 7.35 17.51; O116 5.53 8.25 16.44; O183 5.60 11.00 15.81; H184 5.99 11.54 16.52; H185 5.43 10.14 16.21"}, "reactions": [{"sort": "the group's replacement by the co-reactant", "equation": "C₄H₁₀O₃P* + H₂O → BuPO₃H₂ + OH*", "reacting_bonds": {"where_the_path's_search_began": "at a Si atom bonded to one O and three Si, for the first molecule that was tried", "bonds_to_form": ["H184–O153", "O183–Si53"], "bonds_to_break": ["O183–H184", "O152–Si53"]}, "outcome": "One saddle was found on the path.", "values": [{"quantity": "barrier, from the bound molecule to the highest saddle", "eV": {"r²SCAN+rVV10": 1.03, "HSE06-D3(BJ)": 1.09, "optB88-vdW": 0.98, "rev-vdW-DF2": 0.94, "ωB97M-V": 1.19}, "agreement": "The slab's 5 methods with dispersion span 0.25 eV, or 24% of r²SCAN+rVV10's value."}, {"quantity": "energy of the highest saddle, from the reactants apart", "eV": {"r²SCAN+rVV10": 0.6, "HSE06-D3(BJ)": 0.77, "optB88-vdW": 0.56, "rev-vdW-DF2": 0.58, "ωB97M-V": 0.74}, "agreement": "The slab's 5 methods with dispersion agree on the sign, and span 0.21 eV, or 35% of r²SCAN+rVV10's value."}, {"quantity": "reaction energy with all the products on the surface, from the reactants apart", "eV": {"r²SCAN+rVV10": -0.6, "HSE06-D3(BJ)": -0.53, "optB88-vdW": -0.67, "rev-vdW-DF2": -0.65, "ωB97M-V": -0.49}, "agreement": "The slab's 5 methods with dispersion agree on the sign, and span 0.18 eV, or 30% of r²SCAN+rVV10's value."}, {"quantity": "reaction energy with the by-product in the gas, from the reactants apart", "eV": {"r²SCAN+rVV10": 0.75, "HSE06-D3(BJ)": 0.78, "optB88-vdW": 0.78, "rev-vdW-DF2": 0.55, "ωB97M-V": 0.83}, "agreement": "The slab's 5 methods with dispersion agree on the sign, and span 0.28 eV, or 37% of r²SCAN+rVV10's value."}, {"quantity": "desorption energy of the by-product, which includes the surface's relaxation afterwards, with no barrier searched for", "eV": {"r²SCAN+rVV10": 1.35, "HSE06-D3(BJ)": 1.3, "optB88-vdW": 1.45, "rev-vdW-DF2": 1.2, "ωB97M-V": 1.32}, "agreement": "The slab's 5 methods with dispersion agree on the sign, and span 0.25 eV, or 19% of r²SCAN+rVV10's value."}], "states": [{"state": "the path's start", "is": "a minimum", "energy_eV": -0.33, "lengths_Å": {"H184–O153": 1.7, "O183–Si53": 2.68, "O183–H184": 0.98, "O152–Si53": 1.69}}, {"state": "the saddle", "is": "a saddle", "energy_eV": 0.6, "lengths_Å": {"H184–O153": 1.06, "O183–Si53": 1.71, "O183–H184": 1.4, "O152–Si53": 2.56}, "angles_deg": {"O183–H184–O153": 165, "H184–O183–Si53": 122, "O152–Si53–O183": 72}, "imaginary_wavenumber_per_cm": 66, "bonded_neighbours_Å": {"Si53": "O183 1.71, Si44 2.33, Si45 2.35, Si50 2.50", "O152": "P151 1.48", "O153": "H184 1.06, P151 1.60", "O183": "H185 1.00, Si53 1.71", "H184": "O153 1.06"}, "loewdin_charges_e": {"Si53": 0.61, "O152": -0.81, "O153": -0.73, "O183": -0.7, "H184": 0.38, "mean of all atoms": 0.04}, "gap_eV": {"r²SCAN+rVV10": 1.51, "HSE06-D3(BJ)": 1.96}, "dipole_e_Å": 0.55, "other_bonds_since_the_reactants": "O99–H182 formed"}, {"state": "the path's end", "is": "a minimum", "energy_eV": -0.6, "lengths_Å": {"H184–O153": 1.01, "O183–Si53": 1.66, "O183–H184": 1.62, "O152–Si53": 4.78}, "bonded_neighbours_Å": {"Si53": "O183 1.66, Si44 2.33, Si45 2.38, Si50 2.44", "O152": "P151 1.47", "O153": "H184 1.01, P151 1.61", "O183": "H185 1.00, Si53 1.66", "H184": "O153 1.01"}, "loewdin_charges_e": {"Si53": 0.61, "O152": -0.84, "O153": -0.71, "O183": -0.74, "H184": 0.4, "mean of all atoms": 0.04}, "gap_eV": {"r²SCAN+rVV10": 1.55, "HSE06-D3(BJ)": 1.99}, "dipole_e_Å": 0.39}, {"state": "the surface after the step", "is": "a minimum", "lengths_Å": {"O183–Si53": 1.63}, "bonded_neighbours_Å": {"Si53": "O183 1.63, Si44 2.33, Si45 2.37, Si50 2.44", "O183": "H185 0.99, Si53 1.63"}, "loewdin_charges_e": {"Si53": 0.63, "O183": -0.74, "mean of all atoms": 0.04}, "gap_eV": {"r²SCAN+rVV10": 1.54, "HSE06-D3(BJ)": 1.99}, "band_edges_from_the_vacuum_eV": {"r²SCAN+rVV10": {"highest_filled": -4.7, "lowest_empty": -3.16}, "HSE06-D3(BJ)": {"highest_filled": -5.0, "lowest_empty": -3.01}}, "dipole_e_Å": 0.36}, {"state": "the leaving gas", "is": "a molecule of PC₄H₁₁O₃", "lengths_Å": {"H184–O153": 0.96}, "bonded_neighbours_Å": {"O152": "P151 1.47", "O153": "H184 0.96, P151 1.60", "H184": "O153 0.96"}, "loewdin_charges_e": {"O152": -0.83, "O153": -0.73, "H184": 0.45, "mean of all atoms": 0.05}, "homo_lumo_gap_eV": {"r²SCAN+rVV10": 6.8, "HSE06-D3(BJ)": 7.36}}], "vibrations_at_its_top": {"method": "r²SCAN+rVV10, harmonic, with imaginary wavenumbers written as negative", "moving_atoms": "C4H14O8PSi", "zero_point_energy_less_the_reactants_eV": 0.04, "wavenumbers_per_cm": [3094, 3086, 3072, 3067, 3048, 3020, 3016, 3015, 3007, 2985, 2756, 2155, 2042, 1666, 1497, 1491, 1483, 1469, 1452, 1438, 1399, 1374, 1356, 1326, 1322, 1303, 1278, 1270, 1238, 1221, 1190, 1165, 1110, 1107, 1067, 1062, 1057, 1029, 1025, 1016, 991, 929, 906, 899, 897, 893, 864, 844, 801, 776, 757, 722, 689, 542, 512, 480, 466, 437, 437, 408, 399, 355, 348, 324, 318, 304, 275, 270, 267, 265, 262, 256, 238, 227, 196, 180, 153, 131, 120, 111, 98, 62, 42, -51]}, "positions_Å": {"the saddle": "Si44 6.66 4.12 13.68; Si45 9.49 6.92 13.73; Si50 6.06 7.53 14.98; Si53 7.81 5.75 14.89; C147 8.08 5.08 23.76; C148 8.73 5.34 22.40; C149 7.84 4.92 21.23; C150 8.43 5.37 19.90; P151 7.49 4.96 18.42; O152 7.43 6.04 17.40; O153 8.17 3.67 17.80; O154 6.07 4.50 18.90; H155 8.76 5.34 24.58; H156 7.18 5.68 23.87; H157 7.80 4.03 23.87; H158 9.69 4.80 22.33; H159 8.97 6.40 22.30; H160 7.70 3.83 21.25; H161 6.85 5.35 21.36; H162 8.53 6.47 19.89; H163 9.44 4.96 19.76; H164 5.42 4.99 18.22; O183 8.89 4.70 15.70; H184 8.50 3.97 16.83; H185 9.52 5.31 16.18", "the surface after the step": "Si44 6.69 4.15 13.68; Si45 9.45 6.84 13.79; Si50 6.00 7.63 14.99; Si53 7.65 5.85 14.97; O183 8.07 5.12 16.37; H185 8.73 5.60 16.92"}}], "rates": {"about": "Rates are by transition-state theory, from each named method's energies on r²SCAN+rVV10's structures, with a value for each temperature. The spread is the range of the methods' logarithms. rev-vdW-DF2 and optB88-vdW are close kin, so their agreement shows little. Gases are ideal, with their translation, rigid rotation, symmetry number and spin. Calculated vibrations are r²SCAN+rVV10's harmonic ones, of the whole molecule and of the surface's light atoms that it engages. A small imaginary one counts as real, and any under 50 cm⁻¹ is raised to that. Every site is taken to cover 0.2 nm², to match the calculated one, to ignore its neighbours and to trap each molecule that strikes it while it's empty. Desorption follows from that by detailed balance. “At once” marks a constant over kT/h, about 10¹³ s⁻¹, where this theory fails and no spread is given. A reaction's rate is how fast an unreacted site is converted for good, if that were its only reaction. A layer's group that leaves as a molecule counts as lost only once it's in the gas. The rate includes the wait for a molecule, so it can't exceed the collisions, and methods that all reach that limit may still differ on the barrier. Tunnelling, other conformers and a weakly bound molecule's free gliding are left out, so the spread isn't the whole error. These are single steps on an ideal face, and not rates of growth.", "celsius": [150, 250, 350, 450], "gas_pressure_Pa": 10, "log10_collisions_with_a_site_per_second": [4.8, 4.7, 4.7, 4.7], "the_whole_molecule": {"vibrations": "calculated", "entropy_of_adsorption_J_per_mol_K_at_250_C_and_1_bar": -148, "desorption": {"log10_prefactor_per_second_at_250_C": 16.2, "arrhenius_activation_energy_eV_at_250_C": {"r²SCAN+rVV10": 0.35, "optB88-vdW": 0.34, "ωB97M-V": 0.36}, "log10_rate_constant_per_second": {"r²SCAN+rVV10": [12.0, 12.9, "at once", "at once"], "rev-vdW-DF2": ["at once", "at once", "at once", "at once"], "optB88-vdW": [12.2, 13.0, "at once", "at once"], "HSE06-D3(BJ)": ["at once", "at once", "at once", "at once"], "ωB97M-V": [11.9, 12.8, "at once", "at once"]}}, "log10_share_of_sites_taken_if_it_did_not_react": {"r²SCAN+rVV10": [-7.3, -8.1, -8.7, -9.1], "rev-vdW-DF2": [-8.2, -8.9, -9.3, -9.6], "optB88-vdW": [-7.4, -8.3, -8.8, -9.2], "HSE06-D3(BJ)": [-8.5, -9.2, -9.6, -9.8], "ωB97M-V": [-7.1, -8.0, -8.6, -9.0], "spread": [1.4, 1.2, 1.0, 0.8]}}, "reactions": [{"equation": "C₄H₁₀O₃P* + H₂O → BuPO₃H₂ + OH*", "vibrations": "calculated", "over_its_transition_state_from_the_bound_molecule": {"log10_prefactor_per_second_at_250_C": 11.9, "arrhenius_activation_energy_eV_at_250_C": {"r²SCAN+rVV10": 0.97, "rev-vdW-DF2": 0.87, "optB88-vdW": 0.92, "HSE06-D3(BJ)": 1.03, "ωB97M-V": 1.13}, "log10_rate_constant_per_second": {"r²SCAN+rVV10": [0.4, 2.6, 4.1, 5.2], "rev-vdW-DF2": [1.5, 3.5, 4.9, 5.8], "optB88-vdW": [1.0, 3.1, 4.5, 5.5], "HSE06-D3(BJ)": [-0.4, 2.0, 3.6, 4.7], "ωB97M-V": [-1.5, 1.1, 2.8, 4.1], "spread": [3.0, 2.4, 2.1, 1.7]}}, "log10_reverse_rate_constant_per_second": {"r²SCAN+rVV10": [-1.8, 0.7, 2.5, 3.7], "rev-vdW-DF2": [-2.2, 0.5, 2.2, 3.5], "optB88-vdW": [-2.2, 0.4, 2.2, 3.5], "HSE06-D3(BJ)": [-3.0, -0.2, 1.7, 3.1], "ωB97M-V": [-2.2, 0.4, 2.2, 3.5], "spread": [1.2, 0.9, 0.8, 0.6]}, "desorption_of_its_by_product": {"log10_prefactor_per_second_at_250_C": 20.8, "arrhenius_activation_energy_eV_at_250_C": {"r²SCAN+rVV10": 1.28, "rev-vdW-DF2": 1.13, "optB88-vdW": 1.39, "HSE06-D3(BJ)": 1.24, "ωB97M-V": 1.25}, "log10_rate_constant_per_second": {"r²SCAN+rVV10": [5.6, 8.5, 10.5, 11.9], "rev-vdW-DF2": [7.3, 9.9, 11.7, 12.9], "optB88-vdW": [4.3, 7.4, 9.6, 11.1], "HSE06-D3(BJ)": [6.1, 8.9, 10.8, 12.2], "ωB97M-V": [5.9, 8.8, 10.7, 12.1], "spread": [3.0, 2.5, 2.1, 1.8]}}, "log10_chance_that_a_colliding_molecule_reacts_before_it_leaves": {"r²SCAN+rVV10": [-11.7, -10.3, -9.3, -8.6], "rev-vdW-DF2": [-11.5, -10.1, -9.2, -8.5], "optB88-vdW": [-11.2, -9.9, -9.0, -8.3], "HSE06-D3(BJ)": [-13.7, -11.9, -10.7, -9.8], "ωB97M-V": [-13.4, -11.7, -10.5, -9.6], "spread": [2.5, 2.0, 1.7, 1.5]}, "log10_rate_per_site_per_second": {"r²SCAN+rVV10": [-6.9, -5.5, -4.6, -3.9], "rev-vdW-DF2": [-6.7, -5.4, -4.5, -3.8], "optB88-vdW": [-6.5, -5.2, -4.3, -3.7], "HSE06-D3(BJ)": [-8.9, -7.2, -6.0, -5.1], "ωB97M-V": [-8.6, -7.0, -5.8, -5.0], "spread": [2.4, 2.0, 1.7, 1.4]}}]}, "run_times": ["r²SCAN+rVV10 relaxation, with the learned potential PET-MAD choosing the steps, 6 runs (166 to 185 atoms): 91 to 289 s each on 16 vCPUs (AMD EPYC, Intel Xeon).", "r²SCAN+rVV10 single point, with a search for lower electronic states, 9 runs (166 to 185 atoms): 115 to 649 s each on 16 vCPUs (AMD EPYC, Intel Xeon).", "r²SCAN+rVV10 relaxation of a molecule in the DFT code, with the learned potential PET-MAD choosing the steps, 2 runs (3 to 19 atoms): 14 to 43 s each on 8 vCPUs (AMD EPYC).", "r²SCAN+rVV10 single point of a molecule in the DFT code, with a search for lower electronic states, 2 runs (3 to 19 atoms): 15 to 42 s each on 8 vCPUs (AMD EPYC).", "search for the step's paths with the learned potential PET-MAD and D3(BJ) (185 atoms): 6,851 s on 32 vCPUs (AMD EPYC).", "r²SCAN+rVV10 search for saddles and their ends in the DFT code, with the learned potential PET-MAD choosing the steps (185 atoms): 3,188 s on 16 vCPUs (Intel Xeon).", "anneals by molecular dynamics, and relaxations with a learned potential, and not DFT (166 atoms): 59 s on one shared H100.", "rev-vdW-DF2 single point of a molecule in the DFT code, with a search for lower electronic states, 2 runs (3 to 19 atoms): 9 to 35 s each on 8 vCPUs (AMD EPYC).", "optB88-vdW single point of a molecule in the DFT code, with a search for lower electronic states, 2 runs (3 to 19 atoms): 16 to 39 s each on 8 vCPUs (AMD EPYC).", "HSE06-D3(BJ) single point of a molecule in the DFT code, with a search for lower electronic states (3 atoms): 10 s on 8 vCPUs (AMD EPYC).", "ωB97M-V single point of a molecule in the DFT code, with a search for lower electronic states (3 atoms): 44 s on 8 vCPUs (AMD EPYC).", "HSE06-D3(BJ) single point of a molecule in the DFT code, with a search for lower electronic states (19 atoms): 87 s on 16 vCPUs (Intel Xeon).", "ωB97M-V single point of a molecule in the DFT code, with a search for lower electronic states (19 atoms): 165 s on 16 vCPUs (Intel Xeon).", "rev-vdW-DF2 single point, with a search for lower electronic states (182 atoms): 174 s on 16 vCPUs (Intel Xeon).", "optB88-vdW single point, with a search for lower electronic states (182 atoms): 192 s on 16 vCPUs (Intel Xeon).", "HSE06-D3(BJ) single point, with a search for lower electronic states (182 atoms): 642 s on 16 vCPUs (AMD EPYC).", "ωB97M-V single point, with a search for lower electronic states (182 atoms): 4,263 s on 16 vCPUs (AMD EPYC).", "rev-vdW-DF2 single points on 4 structures in the DFT code, with a search for lower electronic states (185 atoms): 829 s on 16 vCPUs (Intel Xeon).", "optB88-vdW single points on 4 structures in the DFT code, with a search for lower electronic states (185 atoms): 1,255 s on 16 vCPUs (Intel Xeon).", "HSE06-D3(BJ) single points on 4 structures in the DFT code, with a search for lower electronic states (185 atoms): 3,505 s on 16 vCPUs (AMD EPYC).", "a run of the DFT code that needed more memory (185 atoms): 6,528 s on 16 vCPUs (Intel Xeon).", "ωB97M-V single points on 4 structures in the DFT code, with a search for lower electronic states (185 atoms): 5,736 s on 32 vCPUs (AMD EPYC).", "r²SCAN+rVV10 force constants by finite differences in the DFT code, 13 runs (166 to 185 atoms): 605 to 5,035 s each on 16 vCPUs (AMD EPYC, Intel Xeon).", "r²SCAN+rVV10 force constants by finite differences in the DFT code, 2 runs (3 to 19 atoms): 57 to 1,468 s each on 8 vCPUs (AMD EPYC, Intel Xeon)."]}